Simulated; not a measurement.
{"formula": "LiTlGa2Cl8", "space_group": "R-3", "property": "orbital make-up of the electronic states", "method": {"name": "r²SCAN+rVV10, with Löwdin's projections of the states", "program": "our DFT code", "known_error": "In our tests on 61 crystals, our DFT code and VASP agreed within 0.05 eV on a centre and 1 point on a share nine times in ten, but another choice of orbitals often changes a share by 10 to 60% of itself, and typically moves a centre by 0.1 eV, or by 0.3 for an early metal's d and 0.7 for a metal's p."}, "notes": ["Our DFT code projects the states on free atoms' orbitals, made orthogonal by Löwdin's method, and our own script averages over energy, so counts and shares are approximate.", "A shell's centre is the mean energy of the middle 80% of its filled states, over all its element's atoms, and its marks are the means around their 10% and 90% points. Its count includes its share of the bonds, so a formally empty shell has one too.", "Energies are from the valence-band top, and states are counted down to −17 eV. A shell may have gaps between its marks, so its centre is a mean and needn't be a level. Weight in a distant band can pull a mark far out, and the centre too.", "The shares of the highest filled and the lowest empty state are means over any states that are degenerate with them. Those within 0.3 eV can differ, since a flatter band nearby can outweigh that state.", "The rest of the states lies in shells that aren't named, such as most elements' outer s, or in no orbital, as between the atoms. Most metals' empty p shells aren't projected on, so their neighbours' counts and shares take in part of that weight.", "These states are calculated without spin–orbit coupling, which would split Tl 6p.", "The remaining notes are on the crystal's structure and ground state.", "Without spin–orbit coupling, the gap in r²SCAN+rVV10 of a halide of Tl or Pb is typically about 10% too narrow.", "With spin–orbit coupling a gap in r²SCAN+rVV10 is usually too narrow, so it needn't be nearer the real one than the gap without."], "values": {"filled_shells": {"Tl 6s": {"electrons_per_atom": 2.0, "centre_eV": -2.4, "lower_mark_eV": -3.5, "upper_mark_eV": -0.2}, "Tl 6p": {"electrons_per_atom": 0.6, "centre_eV": null, "lower_mark_eV": null, "upper_mark_eV": -0.6}, "Ga 4s": {"electrons_per_atom": 0.9, "centre_eV": -7.45, "lower_mark_eV": -14.3, "upper_mark_eV": -5.0}, "Ga 4p": {"electrons_per_atom": 1.5, "centre_eV": null, "lower_mark_eV": null, "upper_mark_eV": -1.8}, "Cl 3p": {"electrons_per_atom": 5.4, "centre_eV": -1.28, "lower_mark_eV": -3.4, "upper_mark_eV": -0.2}}, "shares_within_0.3_eV_of_the_valence_band_top_percent": {"Cl 3p": 95, "Tl 6s": 4, "the rest": 1}, "shares_within_0.3_eV_of_the_conduction_band_bottom_percent": {"Ga 4s": 31, "Tl 6p": 24, "Cl 3p": 24, "Ga 4p": 1, "the rest": 19}, "shares_of_the_highest_filled_state_percent": {"Cl 3p": 97, "Tl 6s": 2, "the rest": 1}, "shares_of_the_lowest_empty_state_percent": {"Ga 4s": 43, "Cl 3p": 28, "Ga 4p": 1, "the rest": 28}}, "structure": {"cell": {"a": 6.198, "c": 26.451}, "sites": [["Li", "3a", 0, 0, 0], ["Tl", "3b", 0, 0, 0.5], ["Ga", "6c", 0, 0, 0.2518], ["Cl", "6c", 0, 0, 0.1693], ["Cl", "18f", -0.0067, 0.3333, 0.7237]], "relaxed_in": "r²SCAN+rVV10", "starting_structure": "a calculated one from the Alexandria database"}, "ground_state": {"method": "r²SCAN+rVV10", "program": "our DFT code", "energy_above_hull_meV_per_atom": 0, "magnetic_order": "none"}, "notes_on_the_results": {"notes": ["Part of Tl 6p lies far down, among the s bands, which pull its lower mark down to −14.3 eV, and can pull its centre too, which comes out at −3.72 eV, so neither is given as a value.", "Part of Ga 4p lies far down, among the s bands, which pull its lower mark down to −14.4 eV, and can pull its centre too, which comes out at −6.71 eV, so neither is given as a value."]}, "run_times": {"this_property": ["Our DFT code, r²SCAN+rVV10 single point with density of states (12 atoms, 5×5×5 k-mesh, 11×11×11 k-mesh for the density of states): 43 s on 16 vCPUs (Intel Xeon)."]}}